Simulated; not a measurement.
{"formula": "Sr2CuInO3S", "space_group": "P4/nmm", "property": "Seebeck coefficient against doping and temperature", "of": {"carriers": "electrons"}, "method": {"name": "Boltzmann equation at a constant relaxation time, on HSE06's bands with spin–orbit coupling, as our own script fitted them to its levels and r²SCAN's", "program": "The DFT code and BoltzTraP2 26.3.1", "known_error": "In our only tests with gaps over 1 eV in r²SCAN, on three oxides and TiCoSb, whose gaps reach 2.2 eV, it fell short of all 14 measured coefficients, typically by a third. Our checks add no k-points between the lines that a note describes, so a value can occasionally be off by several times what they show, above all where many bands cross near an edge, as in a supercell."}, "notes": ["Each mass is that of one parabolic band with as many electrons and the same conductivity or Seebeck coefficient.", "The values without an axis are for grains of all orientations side by side.", "While one sign of carrier conducts, the coefficient depends on how the relaxation time changes with energy, and not on its length. The second set of values has scattering in proportion to the density of states, which in doped crystals missed measurements by more, nearly always falling short, and sometimes had the wrong sign.", "The highest power factor is sought among the dopings of 10¹⁷ to 10²¹ per cm³ that give the coefficient the carriers' own sign, and leave the Fermi level within 0.5 eV of the gap.", "Doping only moves the Fermi level in the static crystal's bands, which is crude at 10²¹ per cm³. Phonon drag and polarons are left out, and whether the crystal can be so doped or so heated isn't calculated.", "The remaining notes are on the crystal's structure and ground state.", "r²SCAN puts Cu's and Ag's filled d levels too high, so such a compound's gap is typically 0.8 to 1.5 eV too narrow, and can close."], "caution": "Some of these results are doubtful; see the notes after them.", "structure": {"origin_choice": 2, "cell": {"a": 4.09, "c": 15.518}, "sites": [["Sr", "2c", 0.25, 0.25, 0.1767], ["Sr", "2c", 0.25, 0.25, 0.4132], ["Cu", "2a", 0.75, 0.25, 0], ["In", "2c", 0.25, 0.25, 0.6998], ["O", "2c", 0.25, 0.25, 0.5651], ["O", "4f", 0.75, 0.25, 0.276], ["S", "2c", 0.25, 0.25, 0.9158]], "relaxed_in": "r²SCAN", "starting_structure": "a calculated one from the Materials Cloud three-dimensional crystals database, as copied in the data set Massive Atomic Diversity"}, "values": {"net_doping_per_cm3": [1e+18, 1e+19, 1e+20, 1e+21], "seebeck_coefficient_microvolt_per_K": {"300 K": [-327, -147, -39, null], "600 K": [-417, -225, -74, null], "900 K": [-469, -274, -104, null]}, "seebeck_coefficient_with_scattering_by_density_of_states_microvolt_per_K": {"300 K": [-282, -108, -15, null], "600 K": [-366, -177, -42, null], "900 K": [-417, -224, -69, null]}, "seebeck_coefficient_by_axis_microvolt_per_K": {"a": {"300 K": [-328, -148, -44, null], "600 K": [-421, -230, -82, null], "900 K": [-476, -282, -114, null]}, "c": {"300 K": [-325, -144, -21, null], "600 K": [-406, -213, -43, null], "900 K": [-447, -250, -64, null]}}, "conductivity_over_relaxation_time_1e18_per_ohm_m_s": {"300 K": [0.1, 0.99, 8.4, null], "600 K": [0.095, 0.94, 8.1, null], "900 K": [0.09, 0.88, 7.8, null]}, "conductivity_over_relaxation_time_by_axis_1e18_per_ohm_m_s": {"a": {"300 K": [0.11, 1.1, 9.7, null], "600 K": [0.1, 1.0, 9.6, null], "900 K": [0.1, 1.0, 9.4, null]}, "c": {"300 K": [0.084, 0.82, 5.8, null], "600 K": [0.077, 0.74, 5.1, null], "900 K": [0.067, 0.65, 4.5, null]}}, "fermi_level_above_the_conduction_band_bottom_eV": {"300 K": [-0.03, 0.05, 0.26, null], "600 K": [-0.12, 0.01, 0.25, null], "900 K": [-0.23, -0.04, 0.23, null]}, "conductivity_mass_in_electron_masses": {"300 K": [0.28, 0.29, 0.34, null], "600 K": [0.3, 0.3, 0.35, null], "900 K": [0.31, 0.32, 0.36, null]}, "seebeck_mass_in_electron_masses": {"300 K": [0.27, 0.27, 0.28, null], "600 K": [0.28, 0.28, 0.28, null], "900 K": [0.28, 0.28, 0.27, null]}, "highest_power_factor_over_relaxation_time_1e10_W_per_m_K2_s": {"300 K": 2.1, "600 K": 5.6, "900 K": 9.3}, "doping_at_that_power_factor_per_cm3": {"300 K": 1e+19, "600 K": 3e+19, "900 K": 5e+19}, "seebeck_coefficient_at_that_power_factor_microvolt_per_K": {"300 K": -134, "600 K": -143, "900 K": -152}, "gap_of_these_bands_eV": 2.0}, "ground_state": {"method": "r²SCAN", "program": "dft", "energy_above_hull_meV_per_atom": 68, "magnetic_order": "none"}, "notes_on_the_results": {"notes": ["The bands are r²SCAN's, corrected by a fit to HSE06's own levels at 36 k-points. Near the edges the fit misses a point that is left out of it by about 1 meV, on average.", "The bands have a gap of 2.00 eV, against a gap of 1.18 eV in r²SCAN with spin–orbit coupling.", "The sums count the calculated bands' states within 1.2 eV of the band edges, with BoltzTraP2's limit on the Fermi function's argument (fd._FD_XMAX) set to 60. For the second set, our script finds the mean squared velocity at each energy in bins of 0.005 meV, on up to eight randomly shifted k-meshes.", "BoltzTraP2 interpolated the bands from 150 k-points that symmetry leaves distinct, and misses further points near the edges by about 1 meV. The crystal's lattice planes lie up to 15.5 Å apart, so each k-point near a band edge was put on a line of 12 across the zone, at right angles to those planes. As a check, the sums were repeated with lines of half as many, and with a Fourier series that is smoother from one line to the next, each time with other random shifts. That changes the given tables of Seebeck coefficients and conductivities by 1% or less, with a coefficient's size taken as at least 86 μV/K and at most 500.", "A null Seebeck coefficient at one doping is where the Fermi level would lie over 0.5 eV beyond the gap, which wasn't calculated."]}, "run_times": {"this_property": ["r²SCAN+SOC single point with band energies, 5 runs (16 atoms, 32 k-points): from 12 s (bands at 6 k-points) to 38 s (bands at 78 k-points) on 16 vCPUs, summing to 2.0 min.", "Gaussian-process model of a hybrid's correction to the bands, 3 runs: 1 s each on 4 vCPUs (AMD EPYC), summing to 3 s.", "HSE06+SOC single point with band energies, 2 runs (16 atoms, 16 k-points, light settings): 2.3 min (bands at 12 k-points) and 4.0 min (bands at 18 k-points) on 16 vCPUs (AMD EPYC).", "BoltzTraP2, band interpolation and Boltzmann transport, 3 runs (16 atoms, 6 bands): from 10 s (99 irreducible k-points) to 11 s (150 irreducible k-points) on 4 vCPUs (Intel Xeon), summing to 31 s.", "Together these used 2.3 vCPU-hours."]}}